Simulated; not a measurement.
{"formula": "Ho2Fe17C3", "space_group": "R-3m", "property": "magnetic ground state among collinear orders", "method": {"name": "r²SCAN", "program": "our DFT code", "known_error": "On metals of V to Ni other than oxides and halides in our tests, it told rightly whether a magnet has a net moment or is an antiferromagnet in 82 of 96, made strong magnets' net moments 14% too large on average, and gave moments to 13 of 22 that have no magnetic order. Its competing phases and elements may have used any of our builds. Put on one zero, their energies agreed within 0.13 meV per atom in nine of ten, but about one magnetic run in fifty ended in another state."}, "notes": ["The moments are spins alone, and a site's is that within a sphere whose radius is about 0.4 of its atom's shortest bond.", "A label such as Fe1 counts that element's sites, in the structure's order.", "The polarisation is averaged over about 0.1 eV.", "Moments that are too large can reverse the polarisation's sign, as they do in iron.", "Ho is calculated as trivalent, with its 4f electrons held in the core, so their moment and levels are left out. Its PAW file is pslibrary's, regenerated with an added f projector that was set by agreement with VASP.", "r²SCAN puts the magnetic metals Cr, Fe and Co too low in energy beside many of their compounds, so one that has been made can seem unstable, most of all where that element is among its competing phases.", "In our tests r²SCAN made most magnetic metals' net moments too large, a few by over half. A weak moment can be several times too large, and even a large one may not be real."], "caution": "Some of these results are doubtful; see the notes after them.", "structure": {"cell": {"a": 8.683, "c": 12.533}, "sites": [["Ho", "6c", 0, 0, 0.341], ["Fe", "6c", 0, 0, 0.0964], ["Fe", "9d", 0.5, 0, 0.5], ["Fe", "18f", 0.2834, 0, 0], ["Fe", "18h", 0.163, 0.837, 0.1797], ["C", "9e", 0.5, 0, 0]], "relaxed_in": "r²SCAN", "starting_structure": "a calculated one from the Materials Project"}, "values": {"magnetic_order_without_4f_moments": "ferromagnetic", "kind_of_order_is_decided_in_this_method": true, "net_moment_without_4f_moments_μB_per_formula_unit": 41.83, "magnetisation_without_4f_moments_T": 1.79, "site_moments_without_4f_moments_μB": {"Ho": -0.11, "Fe1": 3.0, "Fe2": 2.85, "Fe3": 2.33, "Fe4": 2.51, "C": -0.13}, "spin_polarisation_at_fermi_level_percent_without_4f_moments": 38, "list_of_orders": [{"order": "parallel spins", "energy_meV_per_magnetic_atom": 0}, {"order": "spins opposed in none of the Fe1–Fe1 pairs at 2.42 Å, none of the Fe2–Fe3 pairs at 2.45 Å, none of the Fe2–Fe4 pairs at 2.49 Å and all of the Fe1–Fe2 pairs at 2.66 Å", "energy_meV_per_magnetic_atom": 149}, {"order": "spins opposed in all of the Fe1–Fe1 pairs at 2.42 Å, half of the Fe2–Fe3 pairs at 2.45 Å, none of the Fe2–Fe4 pairs at 2.49 Å and none of the Fe1–Fe2 pairs at 2.66 Å", "energy_meV_per_magnetic_atom": 163}]}, "ground_state": {"method": "r²SCAN", "program": "our DFT code", "energy_above_hull_meV_per_atom": 47}, "notes_on_the_results": {"notes": ["By their coarse meshes of k-points, the list's energies can be several meV off.", "This is the lowest state found from 19 collinear starts. The list's distances and energies, per Fe, are from rougher runs with fewer k-points, on the structure relaxed from parallel spins. With the two compared states relaxed and with the full k-points, the best other state lies 142 meV per Fe higher. The list leaves out further states, from +234 up."]}}